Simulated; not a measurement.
{"material": "amorphous Al₅₀Si₃₄B₁₆ oxide", "nominal_atomic_percent": {"Al": 18.73, "B": 5.99, "O": 62.55, "Si": 12.73}, "how_its_cells_were_made": "The learned potential PET-MAD-S 1.6 cooled 6 melts of about 100 atoms (starting temperature 3700 to 4400 K) at 100 to 120 K/ps, with its pressure corrected to DFT's, to 45% of their starting temperature, and then to 300 K in a few ps. VASP, in r²SCAN+rVV10 without spin, then relaxed each glass's atoms and volume at 0 K. Springs kept the hot anions from pairing. So fast a quench leaves more disorder than a real glass has, and the composition may really crystallise or unmix.", "cell": "Number 6 of 6. One cell's values scatter about the glass's.", "atoms_in_the_cell": {"Al": 18, "B": 6, "O": 62, "Si": 13}, "structure": {"method": "A learned potential's quench, last relaxed in r²SCAN+rVV10 by our DFT code.", "cubic_cell_side_angstrom": 10.765, "positions_angstrom": {"Al": [[8.63, 0.06, 2.04], [6.67, 7.97, 10.01], [1.17, 6.83, 1.24], [6.0, 9.41, 1.44], [1.49, 3.27, 4.7], [7.0, 3.93, 6.94], [8.56, 10.76, 7.55], [1.27, 6.13, 4.71], [9.71, 9.9, 4.76], [0.75, 1.05, 6.44], [3.89, 6.3, 9.77], [2.92, 4.35, 2.72], [8.72, 5.86, 0.05], [0.53, 9.97, 1.98], [10.41, 0.75, 9.38], [8.33, 6.62, 7.72], [5.57, 0.13, 9.45], [5.68, 6.82, 7.75]], "B": [[3.31, 1.92, 7.58], [10.1, 6.19, 2.64], [1.57, 4.23, 0.28], [6.76, 1.83, 8.66], [4.31, 4.13, 7.63], [5.41, 5.06, 3.15]], "O": [[9.05, 6.0, 3.47], [3.07, 9.98, 6.08], [4.23, 5.38, 8.25], [4.58, 4.05, 2.82], [0.02, 8.12, 9.83], [6.34, 9.72, 10.46], [6.96, 0.46, 8.2], [1.71, 7.65, 5.41], [10.02, 10.63, 3.19], [1.23, 8.48, 1.55], [4.46, 5.56, 0.45], [5.03, 7.52, 9.25], [8.42, 3.84, 5.87], [6.43, 5.38, 2.28], [8.56, 10.29, 5.94], [8.69, 4.19, 0.52], [2.14, 1.07, 7.81], [2.01, 8.96, 8.29], [7.32, 9.85, 2.41], [0.23, 4.75, 5.2], [0.82, 4.7, 10.0], [1.97, 5.12, 1.29], [10.1, 6.3, 1.24], [9.81, 9.99, 0.83], [2.4, 9.58, 3.68], [2.47, 4.84, 4.38], [5.91, 7.68, 1.06], [0.96, 6.44, 8.06], [0.02, 2.44, 5.54], [9.21, 10.08, 9.15], [0.65, 6.37, 3.07], [9.74, 8.25, 4.31], [3.26, 3.21, 7.96], [9.84, 2.09, 10.2], [5.13, 5.89, 4.2], [5.78, 1.87, 9.58], [7.52, 2.78, 8.12], [4.43, 0.41, 4.23], [8.24, 1.63, 1.47], [4.32, 1.34, 6.86], [9.16, 6.62, 6.21], [0.6, 10.18, 5.57], [1.93, 2.89, 3.01], [10.55, 4.03, 7.61], [6.97, 5.98, 10.45], [3.88, 10.56, 9.28], [1.44, 0.64, 1.72], [2.29, 1.71, 5.38], [7.28, 7.89, 8.28], [1.92, 2.93, 0.42], [4.82, 8.51, 3.91], [4.42, 10.02, 1.84], [2.29, 7.01, 10.2], [1.14, 0.04, 9.85], [10.49, 2.83, 1.84], [7.18, 7.46, 4.65], [9.38, 5.87, 9.06], [6.95, 5.58, 7.49], [10.19, 0.93, 7.62], [5.08, 7.46, 6.29], [8.42, 7.89, 10.68], [5.26, 3.79, 6.75]], "Si": [[1.19, 2.18, 1.7], [9.52, 9.0, 10.33], [5.57, 7.36, 4.78], [9.98, 3.81, 6.08], [0.07, 5.2, 8.66], [8.74, 7.08, 4.7], [1.35, 7.7, 9.04], [4.03, 9.81, 3.35], [3.61, 0.68, 5.56], [2.36, 10.47, 8.89], [5.92, 6.06, 0.92], [1.92, 9.21, 5.21], [9.2, 2.72, 0.79]]}}, "density": {"method": "The volume that VASP's r²SCAN+rVV10 gave after the learned potential's quench.", "known_error": "It was 4% from the measured density (root mean square) in 45 oxide glasses and dense films.", "g_per_cm3": 2.54}, "thermal_conductivity": {"method": "Calculated by the harmonic theory of Allen and Feldman, in r²SCAN+rVV10 without spin, by our plane-wave PAW DFT code. That relaxed the cell's atoms again at its volume, to 0.003 eV/Å, and found its force constants by perturbation theory, at 500 eV and Γ. They were interpolated to 4×4×4 wavevectors, with the long-ranged forces of the Born charges. A mode's diffusivity sums its couplings to the others by the heat flux, and we gave that sum's delta function a Gaussian's standard deviation of 1.6 meV, which is four spacings of the lower half of the modes. The modes have Bose–Einstein statistics, and the structure is frozen at every temperature. Anharmonicity, the long free paths of sound waves, any electrons' heat and a film's interfaces are left out.", "known_error": "It usually reads low, and it failed its check on films. For about 55 bulk oxide glasses at room temperature, it gave a median 0.8 of the measured value, and 0.65 to 1.1 for eight in ten. About a quarter of those were measured as diffusivities, which we multiplied by our own heat capacities. For 19 oxide and nitride films the median was 0.8 too, but that range was 0.5 to 1.6, and it predicted the changes between one laboratory's films no better than assuming none. In–Zn and In–Ga–Zn oxides read 0.45 to 0.75, and no oxide of Hf or Zr could be checked. Other temperatures are nearly unchecked, and the cold values can be much lower still, as Si₃N₄'s was at 100 K.", "at_300_k_w_per_m_k": 0.867, "along_x_y_and_z_at_300_k_w_per_m_k": [0.846, 0.938, 0.817], "by_temperature_w_per_m_k": {"100 K": 0.384, "150 K": 0.565, "200 K": 0.697, "250 K": 0.795, "300 K": 0.867, "400 K": 0.964, "500 K": 1.02, "600 K": 1.06}}, "dielectric_response": {"method": "Perturbation theory in r²SCAN+rVV10 by our DFT code, on a shifted 2×2×2 mesh, with the ions' part from the harmonic modes at Γ. One soft mode can dominate that part in a cell.", "known_error": "These weren't themselves checked against measurements. In 356 oxide cells both constants were a median 2% above those of a method in VASP, whose static constant erred by about 25% against measured oxides. That one was 1.6 to 1.8 times too high for five of nine films with much La or Zr, and only 0.4 to 0.6 of the four highest measured constants, those of Nb₂O₅, SrTa₂O₆, LaLuO₃ and a bismuth borate.", "electronic_dielectric_constant": 2.41, "static_dielectric_constant": 5.28, "mean_born_charges_e": {"Al": 2.69, "B": 2.1, "O": -1.64, "Si": 3.15}}, "run_times": ["r²SCAN+rVV10 relaxation, perturbation theory with a field and Allen–Feldman sums in our DFT code (99 atoms): 288 s on 16 vCPUs (AMD EPYC)."]}